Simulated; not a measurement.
{"formula": "La2Co2SnGeC", "space_group": "Cm", "property": "relaxed structure and formation energy", "method": {"name": "r²SCAN", "program": "dft", "known_error": "On alloys and other crystals with few anions or none in our tests, it missed measured formation enthalpies by 0.05 eV per atom and volumes by 1.5% on average. Its competing phases and elements may have used any of our builds. Put on one zero, their energies agreed within 0.13 meV per atom in nine of ten, but about one magnetic run in fifty ended in another state."}, "notes": ["A learned potential took the relaxation's first steps, and DFT finished it. No distortion of lower symmetry was looked for, except any that an order of spins or orbitals brings, so the crystal may be unstable against one.", "The values with spin–orbit coupling rest on a further run, with no atom moved. All the others leave it out.", "The hull is built from a list of measured and predicted phases of these elements, in the same method. Most of those were relaxed by a learned potential and then loosely by DFT, which in a few left the potential's cell as it was.", "In our tests the cohesive energies of 22 transition metals missed by 0.4 eV per atom on average, and a compound carries its elements' errors in proportion.", "The states at the Fermi level are averaged over about 0.1 eV.", "A label such as La1 counts that element's sites, in the structure's order.", "Our list of phases has no other structure of this formula, so none was compared.", "r²SCAN puts the magnetic metals Cr, Fe and Co too low in energy beside many of their compounds, so one that has been made can seem unstable, most of all where that element is among its competing phases. In our tests, the formation energies of CoSb, Co₂P, Zr₂Co, HfCo₂, FeGe, FeSi and Cr₃Si lay about 0.1 to 0.2 eV per atom above measured ones, but those of Pt's alloys with Cr or Fe (CrPt₃, FePt, FePt₃ and Fe₃Pt) lay about as far below. r²SCAN puts grey tin, the reference for Sn, about 0.1 eV per atom too far below white tin, the metal (against the real difference in Mehl et al., arXiv:2010.07168). So a metal's formation energy can be about 0.1 eV too high for each Sn atom, as our fit to measured intermetallics also finds, with a wide scatter. That changes its energy above the hull only where elemental Sn is a competing phase."], "structure": {"cell": {"a": 11.192, "b": 4.252, "c": 7.316, "beta": 128.05}, "sites": [["La", "2a", 0, 0, 0], ["La", "2a", 0.1121, 0, 0.6373], ["Co", "2a", 0.3641, 0, 0.5576], ["Co", "2a", 0.7255, 0, 0.0764], ["Sn", "2a", 0.3796, 0, 0.2149], ["Ge", "2a", 0.7392, 0, 0.426], ["C", "2a", 0.5472, 0, 0.8132]], "relaxed_in": "r²SCAN", "before_relaxation": {"source": "a calculated one from the Open Quantum Materials Database", "space_group": "Cm", "cell": {"a": 11.345, "b": 4.231, "c": 7.364, "beta": 129.13}, "sites": [["La", "2a", 0, 0, 0], ["La", "2a", 0.1124, 0, 0.6452], ["Co", "2a", 0.367, 0, 0.5478], ["Co", "2a", 0.7257, 0, 0.1016], ["Sn", "2a", 0.3851, 0, 0.2116], ["Ge", "2a", 0.7328, 0, 0.4413], ["C", "2a", 0.5492, 0, 0.8203]]}}, "values": {"formation_energy_eV_per_atom": -0.495, "energy_above_hull_meV_per_atom": 51, "cohesive_energy_eV_per_atom": 5.08, "band_gap_eV": 0.0, "states_at_fermi_level_per_eV_per_atom": 0.56, "unenhanced_sommerfeld_coefficient_mJ_per_K2_per_mol_of_atoms": 1.31, "density_g_per_cm3": 7.26, "volume_Å3_per_atom": 19.58, "magnetic_order": "none", "formation_energy_with_spin_orbit_eV_per_atom": -0.497, "band_gap_with_spin_orbit_eV": 0.0, "states_at_fermi_level_with_spin_orbit_per_eV_per_atom": 0.56, "dimensions_of_bonding": 3, "is_polar": true, "nearest_neighbours_Å": {"Co–C": 1.72, "Co–Ge": 2.4, "Co–Sn": 2.52, "La–C": 2.75}, "neighbours": {"La1 and La2": "2 C at 2.75 to 2.80 Å, 6 Co at 3.08 to 3.70 Å, 3 Ge at 3.32 to 3.44 Å, 3 Sn at 3.31 to 3.51 Å and 4 La (1 at 3.57 and 3 at 4.01 to 4.03 Å)", "Co1": "1 C at 1.72 Å, 2 Ge at 2.40 Å, 1 Sn at 2.62 Å and 5 La (1 at 3.21, 2 at 3.25 and 2 at 3.35 Å)", "Co2": "1 C at 1.72 Å, 1 Ge at 2.47 Å, 2 Sn at 2.52 Å, 5 La (2 at 3.08, 2 at 3.38 and 1 at 3.45 Å) and 1 Co at 3.44 Å", "Sn": "3 Co (2 at 2.52 and 1 at 2.62 Å), 3 Ge (1 at 3.30 and 2 at 3.52 Å) and 6 La at 3.31 to 3.51 Å", "Ge": "3 Co (2 at 2.40 and 1 at 2.47 Å), 1 Sn at 3.30 Å and 6 La at 3.32 to 3.44 Å", "C": "2 Co at 1.72 Å (177° apart) and 4 La (2 at 2.75 and 2 at 2.80 Å) [CCo₂La₄ octahedron, angles 80 to 101°]"}, "lowest_mixture_of_other_formulas": [{"formula": "La2Co2Ge2C", "space_group": "C2/m", "share_of_atoms": 0.5, "formation_energy_eV_per_atom": -0.567, "structure_is_from": "Alexandria"}, {"formula": "LaSn", "space_group": "Cmcm", "share_of_atoms": 0.286, "formation_energy_eV_per_atom": -0.919, "structure_is_from": "the Materials Project"}, {"formula": "Co", "share_of_atoms": 0.143}, {"formula": "C", "share_of_atoms": 0.071}], "energy_above_that_mixture_meV_per_atom": 51}, "notes_on_the_results": {"notes": ["The formation energy is relative to double hcp La, ferromagnetic fcc Co (lower in r²SCAN than its usual form), grey Sn, diamond Ge and graphite.", "No lower state came from starting with parallel or opposed spins."]}, "run_times": {"relaxation_and_ground_state": ["The learned potential PET-OMat, first guess at the structure, which DFT may not use (7 atoms): 10 s on 4 vCPUs (AMD EPYC).", "r²SCAN single point, 8 runs (7 atoms): from 12 s (240 k-points, light settings) to 34 s (72 k-points, spin-polarised) on 4 vCPUs (AMD EPYC), summing to 3.2 min.", "r²SCAN single point, 10 runs: from 13 s (7 atoms, 672 k-points) to 55 s (14 atoms, 128 k-points, spin-polarised, light settings) on 16 vCPUs (AMD EPYC), summing to 5.1 min.", "r²SCAN relaxation (7 atoms, 288 k-points, 6 steps): 17 s on 16 vCPUs (AMD EPYC).", "r²SCAN single point with band energies (7 atoms, 360 k-points, bands at 477 k-points): 18 s on 16 vCPUs (AMD EPYC).", "r²SCAN single point with density of states (7 atoms, 144 k-points, 1,152-point k-mesh for the density of states): 15 s on 16 vCPUs (AMD EPYC).", "r²SCAN+SOC single point with density of states (7 atoms, 144 k-points, 1,152-point k-mesh for the density of states): 47 s on 16 vCPUs (AMD EPYC).", "Together these used 2.0 vCPU-hours."]}}